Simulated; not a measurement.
{"formula": "BaCuP2", "space_group": "Cmcm", "property": "Bader charges", "method": {"name": "r²SCAN, with Bader's analysis of the density", "program": "our DFT code", "known_error": "In our tests on over 100 crystals, our DFT code's and VASP's mean charges of an element differed by 0.01 e in the median, and by about 0.3 e at most, in perchlorates, where our DFT code's match a calculation with all the electrons."}, "notes": ["Sites are numbered by element in the order of the structure's list, and are given only where an element's atoms differ by 0.05 e or more.", "A Bader charge is not an oxidation state: in a salt it's usually smaller, and in an alloy it also counts how the atoms share the space.", "Our own script averages the atoms' charges, and gives any maximum of the density on a bond between two like atoms of a non-metal or metalloid to those atoms.", "Electrons between the atoms, as in an electride, count as an atom's unless the density has a maximum there."], "values": {"mean_charges_e": {"Ba": 1.3, "Cu": 0.21, "P": -0.76}, "charges_of_unlike_sites_e": {"P1": -0.8, "P2": -0.71}, "mean_basin_volumes_Å3": {"Ba": 24.2, "Cu": 13.4, "P": 22.2}}, "structure": {"cell": {"a": 4.69, "b": 16.43, "c": 4.254}, "sites": [["Ba", "4c", 0, 0.1039, 0.25], ["Cu", "4c", 0, 0.3117, 0.25], ["P", "4c", 0, 0.4663, 0.25], ["P", "4c", 0, 0.751, 0.25]], "relaxed_in": "r²SCAN", "starting_structure": "a calculated one from the Alexandria database"}, "ground_state": {"method": "r²SCAN", "program": "our DFT code", "energy_above_hull_meV_per_atom": 102, "magnetic_order": "none"}, "run_times": {"this_property": ["Our DFT code, r²SCAN single point with Bader charges (8 atoms, 576 k-points): 30 s on 4 vCPUs (AMD EPYC)."]}}